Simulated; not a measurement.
{"formula": "La2Mg2Zn15", "space_group": "R-3m", "property": "Bader charges", "method": {"name": "r²SCAN, with Bader's analysis of the density", "program": "our DFT code", "known_error": "In our tests on over 100 crystals, our DFT code's and VASP's mean charges of an element differed by 0.01 e in the median, and by about 0.3 e at most, in perchlorates, where our DFT code's match a calculation with all the electrons."}, "notes": ["Sites are numbered by element in the order of the structure's list, and are given only where an element's atoms differ by 0.05 e or more.", "A Bader charge is not an oxidation state: in a salt it's usually smaller, and in an alloy it also counts how the atoms share the space.", "Our own script averages the atoms' charges, and gives any maximum of the density on a bond between two like atoms of a non-metal or metalloid to those atoms.", "Electrons between the atoms, as in an electride, count as an atom's unless the density has a maximum there."], "values": {"mean_charges_e": {"La": 1.34, "Mg": 1.5, "Zn": -0.38}, "charges_of_unlike_sites_e": {"Zn1": -0.49, "Zn2": -0.35, "Zn3": -0.35}, "mean_basin_volumes_Å3": {"La": 23.0, "Mg": 6.2, "Zn": 17.5}, "electrons_outside_the_atoms_per_formula_unit": 0.06}, "structure": {"cell": {"a": 9.121, "c": 13.357}, "sites": [["La", "6c", 0, 0, 0.3416], ["Mg", "6c", 0, 0, 0.1031], ["Zn", "9d", 0.5, 0, 0.5], ["Zn", "18f", 0.2898, 0, 0], ["Zn", "18h", 0.1631, 0.8369, 0.4869]], "relaxed_in": "r²SCAN", "starting_structure": "a calculated one from the Alexandria database"}, "ground_state": {"method": "r²SCAN", "program": "our DFT code", "energy_above_hull_meV_per_atom": 2, "magnetic_order": "none"}, "notes_on_the_results": {"notes": ["The density has maxima away from the nuclei, whose 0.06 electrons per formula unit belong to no atom."]}, "run_times": {"this_property": ["Our DFT code, r²SCAN single point with Bader charges (19 atoms, 7×7×7 k-mesh): 22 s on 16 vCPUs (AMD EPYC)."]}}